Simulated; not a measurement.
{"formula": "La8Bi3Sb3", "space_group": "C2", "property": "relaxed structure and formation energy", "method": {"name": "r²SCAN+rVV10", "program": "dft"}, "notes": ["A learned potential took the relaxation's first steps, and DFT finished it. No distortion of lower symmetry was looked for, except any that an order of spins or orbitals brings, so the crystal may be unstable against one.", "The values with spin–orbit coupling rest on a further run, with no atom moved and the spins started along c. All the others leave it out.", "The hull is built from a list of measured and predicted phases of these elements, in the same method. Most of those were relaxed by a learned potential and then loosely by DFT, which in a few left the potential's cell as it was.", "Without spin–orbit coupling, which lowers free atoms of Tl, Pb, Bi and Po, the cohesive energy is too high.", "The states at the Fermi level are averaged over about 0.1 eV.", "A label such as La1 counts that element's sites, in the structure's order.", "The formation energy is relative to double hcp La, rhombohedral Bi and rhombohedral Sb.", "Our list of phases has no other structure of this formula, so none was compared.", "The relaxed crystal is itself among the listed phases, one from the Materials Project."], "caution": "Some of these results are doubtful; see the notes after them.", "values": {"formation_energy_eV_per_atom": -1.231, "energy_above_hull_meV_per_atom": 13, "cohesive_energy_eV_per_atom": 4.79, "band_gap_eV": 0.0, "states_at_fermi_level_per_eV_per_atom": 1.03, "unenhanced_sommerfeld_coefficient_mJ_per_K2_per_mol_of_atoms": 2.43, "density_g_per_cm3": 7.5, "volume_Å3_per_atom": 33.28, "magnetic_order": "ferromagnetic", "kind_of_order_is_decided_in_this_method": false, "net_moment_μB_per_formula_unit": 3.49, "formation_energy_with_spin_orbit_eV_per_atom": -1.224, "band_gap_with_spin_orbit_eV": 0.0, "states_at_fermi_level_with_spin_orbit_per_eV_per_atom": 1.0, "dimensions_of_bonding": 3, "is_polar": true, "nearest_neighbours_Å": {"La–Sb": 3.21, "La–Bi": 3.27}, "neighbours": {"La1 and La3": "3 Sb at 3.22 to 3.53 Å, 3 Bi at 3.27 to 3.54 Å and 3 La at 3.65 to 3.84 Å", "La2 and La4": "3 Sb at 3.21 to 3.53 Å, 3 Bi at 3.27 to 3.54 Å and 3 La at 3.70 to 3.89 Å", "Bi1 and Bi2": "8 La at 3.27 to 3.54 Å", "Sb1 and Sb2": "8 La at 3.21 to 3.53 Å"}, "lowest_mixture_of_other_formulas": [{"formula": "LaBi", "space_group": "Fm-3m", "share_of_atoms": 0.429, "formation_energy_eV_per_atom": -1.305, "structure_is_from": "the Materials Project"}, {"formula": "La2Sb", "space_group": "I4/mmm", "share_of_atoms": 0.321, "formation_energy_eV_per_atom": -1.091, "structure_is_from": "the Materials Project"}, {"formula": "La4Sb3", "space_group": "I-43d", "share_of_atoms": 0.25, "formation_energy_eV_per_atom": -1.338, "structure_is_from": "the Materials Project"}], "energy_above_that_mixture_meV_per_atom": 13}, "structure": {"cell": {"a": 13.811, "b": 9.764, "c": 9.751, "beta": 134.88}, "sites": [["La", "4c", 0.0729, 0, 0.395], ["La", "4c", 0.0751, 0.3627, 0.2596], ["La", "4c", 0.1744, 0.6094, 0.7402], ["La", "4c", 0.1808, 0.7539, 0.1128], ["Bi", "2a", 0, 0.0605, 0], ["Bi", "4c", 0.2481, 0.4309, 0.1209], ["Sb", "2b", 0, 0.3029, 0.5], ["Sb", "4c", 0.1235, 0.6821, 0.3717]], "relaxed_in": "r²SCAN+rVV10", "before_relaxation": {"source": "a calculated one from the Materials Project", "space_group": "C2", "cell": {"a": 13.858, "b": 9.798, "c": 9.789, "beta": 134.89}, "sites": [["La", "4c", 0.0735, 0, 0.3956], ["La", "4c", 0.0746, 0.3613, 0.2588], ["La", "4c", 0.1739, 0.6074, 0.7409], ["La", "4c", 0.1803, 0.7516, 0.1124], ["Bi", "2a", 0, 0.0579, 0], ["Bi", "4c", 0.2489, 0.4291, 0.1223], ["Sb", "2b", 0, 0.3026, 0.5], ["Sb", "4c", 0.124, 0.681, 0.3731]]}}, "notes_on_the_results": {"notes": ["The magnetic order is undecided, since the lowest states are too close to rank with confidence. DFT often gives a metal weak moments that the real one lacks, so this one's may not be real."], "on_the_method": {"known_error": "On compounds with a large volume per atom in our tests, it missed measured formation enthalpies by 0.06 eV per atom and volumes by 1.7% on average. Its competing phases and elements may have used any of our builds. Put on one zero, their energies agreed within 0.13 meV per atom in nine of ten, but about one magnetic run in fifty ended in another state."}}, "run_times": {"relaxation_and_ground_state": ["r²SCAN+rVV10 single point, 40 runs: from 39 s (14 atoms, 72 k-points, light settings) to 6.8 min (14 atoms, 72 k-points, spin-polarised, light settings) on 4 vCPUs, summing to 2.4 h.", "r²SCAN+rVV10 single point (14 atoms, 72 k-points, spin-polarised, light settings): 50 s on 16 vCPUs (AMD EPYC).", "r²SCAN+rVV10 single point, 3 runs (14 atoms, spin-polarised): from 4 s (72 k-points, light settings) to 7 s (192 k-points) on one H100 GPU, summing to 15 s.", "r²SCAN+rVV10 relaxation, 2 runs (14 atoms): 57 s (192 k-points, 4 steps) and 3.0 min (105 k-points, spin-polarised, 5 steps) on 16 vCPUs (Intel Xeon).", "r²SCAN+rVV10 single point, 9 runs (28 atoms, spin-polarised, light settings): from 8.3 min (50 k-points) to 69 min (48 k-points) on 4 vCPUs, summing to 3.7 h.", "r²SCAN+rVV10 single point with band energies (14 atoms, 192 k-points, bands at 171 k-points, spin-polarised): 4.5 min on 16 vCPUs (Intel Xeon).", "r²SCAN+rVV10 single point with density of states (14 atoms, 45 k-points, 360-point k-mesh for the density of states, spin-polarised): 6 s on one H100 GPU.", "r²SCAN+rVV10+SOC single point with density of states (14 atoms, 45 k-points, 360-point k-mesh for the density of states): 6.1 min on 16 vCPUs (AMD EPYC).", "Together these used 29 vCPU-hours and 21 s of an H100."]}}